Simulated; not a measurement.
{"formula": "Ba3SnN", "space_group": "Pm-3m", "property": "electric field gradients and quadrupole couplings", "method": {"name": "r²SCAN+rVV10", "program": "dft", "known_error": "In our tests on 74 crystals, none a known magnet or with a U, 83 quadrupole couplings lay typically 10% from the measured ones, but small ones can be far off, and in four salts with nearly degenerate d orbitals Fe's Mössbauer splittings were mostly 1.6 to 3 times too large."}, "notes": ["The gradients are for atoms at rest. Vzz is the tensor's principal value of largest size. A coupling is the size of eQVzz/h, for the isotope's tabulated quadrupole moment Q (Stone, IAEA, INDC(NDS)-0833, 2021).", "Spin–orbit coupling is left out, which can move the gradients at and beside Sn. In our tests it moved some heavy elements' by next to nothing, and Bi's in Bi₂Se₃ by over half.", "The gradients are those of the magnetic state, whose order, uneven filling of the orbitals or slight distortion can give a site a gradient or an asymmetry that the structure's symmetry forbids. Where it makes a site's atoms differ, the largest is given. An NQR line leaves out the hyperfine field of that order, which would split it."], "caution": "The crystal's structure or ground state is in some doubt; see the notes after the results.", "structure": {"cell": {"a": 5.499}, "sites": [["Ba", "3c", 0, 0.5, 0.5], ["Sn", "1a", 0, 0, 0], ["N", "1b", 0.5, 0.5, 0.5]], "relaxed_in": "r²SCAN+rVV10", "starting_structure": "a calculated one from the Alexandria database"}, "values": {"sites": {"Ba": {"Vzz_1e21_V_per_m2": -24.9, "asymmetry": 0.0, "Vzz_axis": "along ⟨100⟩ (towards a neighbouring N)", "isotope": "137Ba", "quadrupole_coupling_size_MHz": 142, "highest_NQR_line_MHz": 71.0}, "Sn": {"Vzz_1e21_V_per_m2": 0.0}, "N": {"Vzz_1e21_V_per_m2": 0.0}}}, "ground_state": {"method": "r²SCAN+rVV10", "program": "dft", "energy_above_hull_meV_per_atom": 68, "magnetic_order": "ferromagnetic", "kind_of_order_is_decided_in_this_method": false}, "notes_on_the_results": {"notes": ["Among the atoms of Ba, Vzz lies along 3 different directions.", "The remaining notes are on the crystal's structure and ground state.", "Another structure of this formula, one from Alexandria in space group P6_3/mmc, lies 54 meV per atom below the crystal.", "The magnetic order is undecided, since the lowest states are too close to rank with confidence. DFT often gives a metal weak moments that the real one lacks, so this one's may not be real."]}, "run_times": {"this_property": ["r²SCAN+rVV10 single point with electric field gradients (5 atoms, 2,916 k-points, spin-polarised): 30 s on 16 vCPUs (Intel Xeon).", "r²SCAN+rVV10 single point with electric field gradients (5 atoms, 1,024 k-points, spin-polarised): 33 s on 4 vCPUs (Intel Xeon).", "Together these used 10 vCPU-minutes."]}}